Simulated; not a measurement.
{"formula": "HfN", "space_group": "Fm-3m", "property": "relaxed structure and ground state", "method": {"name": "r²SCAN+D4", "program": "dft", "in_general": "The crystal is relaxed with density functional theory in a plane-wave PAW code, using r²SCAN+D4, with spin. That is r²SCAN, a meta-GGA functional, with the D4 correction for dispersion forces. DFT starts from a learned potential's guess (PET-MAD or PET-OMat) where that lies near the starting structure, and from the starting structure too where the guess goes far. A few collinear magnetic orders are tried wherever a moment survives, and the relaxation keeps the starting symmetry unless such an order lowers it. All this is at 0 K, for perfectly ordered crystals, without zero-point energy, spin–orbit coupling or a Hubbard U. D4 adds an attraction between pairs of atoms, whose strength goes by their elements, their numbers of neighbours and their estimated charges, and a term for triples. For many elements the pairs' strength can change abruptly with the number of neighbours, which put steps of up to 40 meV per atom in the energies of their measured crystals as we scaled the cells. Such steps turned up with Be, Na, Mg, K, Ca, Cr, Mn, Fe, Co, Ni, Rb, Sr, Tc, Ru, Pd, In, Sn, Cs, Ba, Eu, Re, Os, Tl and Pb, though seldom with some of them. Smaller ones, of up to about 7 meV per atom, also turned up with some of the other elements, most often Mo and W."}, "structure": {"cell": {"a": 4.516}, "sites": [["Hf", "4a", 0, 0, 0], ["N", "4b", 0.5, 0.5, 0.5]], "relaxed_in": "r²SCAN+D4", "starting_structure": "a measured one from the Crystallography Open Database", "before_relaxation": {"space_group": "Fm-3m", "cell": {"a": 4.518}, "sites": [["Hf", "4a", 0, 0, 0], ["N", "4b", 0.5, 0.5, 0.5]]}}, "values": {"volume_Å3_per_atom": 11.52, "density_g_per_cm3": 13.88, "formation_energy_eV_per_atom": -1.95, "band_gap_eV": 0.0, "magnetic_order": "none"}, "measured": ["Measured at an unlisted temperature: a = 4.518 Å (Rudy, Metallurgical Transactions 1, 1249, 1970; COD 1539063). The relaxed volume is 0.1% smaller."], "notes_on_the_results": {"notes": ["Relaxed HfN: space group Fm-3m, 2 atoms in the primitive cell, 11.52 Å³ per atom, 13.88 g/cm³", "Neighbours: Hf has 6 N at 2.26 Å and 12 Hf at 3.19 Å [HfN₆ octahedron]. N has 6 Hf at 2.26 Å.", "Formation energy: −1.950 eV per atom, from hcp Hf (space group P6_3/mmc) and N₂ molecules.", "Magnetism: no moments. No lower state came from starting with parallel spins.", "Band gap (r²SCAN+D4): none, so it is a metal. The density of states at the Fermi level, averaged over about 0.1 eV, is 0.30 per eV per atom."]}, "run_times": {"this_calculation": ["r²SCAN+D4 single point, 4 runs (2 atoms): from 3 s (7×7×7 k-mesh, spin-polarised) to 7 s (13×13×13 k-mesh, spin-polarised, light settings) on 4 vCPUs (Intel Xeon), summing to 21 s.", "r²SCAN+D4 relaxation, 2 runs (2 atoms, 4 steps): 21 s (16×16×16 k-mesh) and 27 s (21×21×21 k-mesh) on 4 vCPUs (Intel Xeon).", "r²SCAN+D4 single point with band energies (2 atoms, 12×12×12 k-mesh, bands at 298 k-points): 3 s on 4 vCPUs (Intel Xeon).", "Together these used 4.8 vCPU-minutes."]}}